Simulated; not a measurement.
{"formula": "MgZrMo3O12", "space_group": "Pna2_1", "property": "relaxed structure and formation energy", "method": {"name": "r²SCAN", "program": "dft", "known_error": "On oxides and halides in our tests, it missed measured formation enthalpies by 0.07 eV per atom and volumes by 1% on average. Its competing phases and elements may have used any of our builds. Put on one zero, their energies agreed within 0.13 meV per atom in nine of ten, but about one magnetic run in fifty ended in another state."}, "notes": ["A learned potential took the relaxation's first steps, and DFT finished it. No distortion of lower symmetry was looked for, except any that an order of spins or orbitals brings, so the crystal may be unstable against one.", "The hull is built from a list of measured and predicted phases of these elements, in the same method. Most of those were relaxed by a learned potential and then loosely by DFT, which in a few left the potential's cell as it was.", "In our tests the cohesive energies of 22 transition metals missed by 0.4 eV per atom on average, and a compound carries its elements' errors in proportion.", "A label such as Mo1 counts that element's sites, in the structure's order.", "The formation energy is relative to hcp Mg, ω-Zr (lower in r²SCAN than its usual form), bcc Mo and O₂ molecules.", "Our list of phases has no other structure of this formula, so none was compared.", "In a wide-gap oxide of Ti, V, Nb, Ta, Mo or W, the gap in r²SCAN is typically 0 to 15% below the measured edge of absorption, by our tests."], "structure": {"cell": {"a": 9.634, "b": 9.546, "c": 13.238}, "sites": [["Mg", "4a", 0.0351, 0, -0.0019], ["Zr", "4a", 0.0335, 0.4983, 0.26], ["Mo", "4a", 0.1115, 0.1362, 0.7329], ["Mo", "4a", 0.1285, 0.6574, 0.5224], ["Mo", "4a", 0.2483, 0.2253, 0.388], ["O", "4a", -0.0032, 0.939, 0.144], ["O", "4a", 0.0258, 0.582, 0.6229], ["O", "4a", 0.0726, 0.066, 0.8502], ["O", "4a", 0.0835, 0.3226, 0.7357], ["O", "4a", 0.0812, 0.5804, 0.4042], ["O", "4a", 0.1019, 0.8364, 0.5172], ["O", "4a", 0.1234, 0.1269, 0.4494], ["O", "4a", 0.1254, 0.6119, 0.8304], ["O", "4a", 0.1667, 0.3299, 0.2924], ["O", "4a", 0.1736, 0.8358, 0.9751], ["O", "4a", 0.1967, 0.1276, 0.0442], ["O", "4a", 0.2098, 0.5997, 0.2037]], "relaxed_in": "r²SCAN", "before_relaxation": {"source": "a measured one from the Crystallography Open Database", "space_group": "Pna2_1", "cell": {"a": 9.574, "b": 9.49, "c": 13.174}, "sites": [["Mg", "4a", 0.0372, 0, 0], ["Zr", "4a", 0.0361, 0.4975, 0.2576], ["Mo", "4a", 0.1105, 0.1377, 0.7323], ["Mo", "4a", 0.1303, 0.6607, 0.5222], ["Mo", "4a", 0.2485, 0.2234, 0.3888], ["O", "4a", 0.0047, 0.9392, 0.1472], ["O", "4a", 0.0227, 0.5846, 0.6206], ["O", "4a", 0.0756, 0.0707, 0.8525], ["O", "4a", 0.0857, 0.3258, 0.7322], ["O", "4a", 0.087, 0.5858, 0.401], ["O", "4a", 0.1065, 0.8418, 0.5184], ["O", "4a", 0.1206, 0.126, 0.4494], ["O", "4a", 0.1228, 0.6088, 0.8325], ["O", "4a", 0.1691, 0.3277, 0.2903], ["O", "4a", 0.1757, 0.8357, 0.9771], ["O", "4a", 0.1948, 0.1306, 0.0484], ["O", "4a", 0.2116, 0.5984, 0.198]]}}, "values": {"formation_energy_eV_per_atom": -2.525, "energy_above_hull_meV_per_atom": 0, "cohesive_energy_eV_per_atom": 5.96, "band_gap_eV": 3.93, "gap_is_direct": false, "least_direct_gap_eV": 3.95, "density_g_per_cm3": 3.25, "volume_Å3_per_atom": 17.9, "magnetic_order": "none", "dimensions_of_bonding": 3, "is_polar": true, "nearest_neighbours_Å": {"Mo–O": 1.73, "Mg–O": 2.05, "Zr–O": 2.05}, "neighbours": {"Mg": "6 O at 2.05 to 2.09 Å [MgO₆ octahedron]", "Zr": "6 O at 2.05 to 2.11 Å [ZrO₆ octahedron, angles 86 to 95°]", "Mo1, Mo2 and Mo3": "4 O at 1.73 to 1.81 Å [MoO₄ tetrahedron]", "O1, O3, O6, O7, O10 and O11": "1 Mo at 1.73 Å and 1 Mg at 2.05 to 2.09 Å", "O2, O4, O5, O8, O9 and O12": "1 Mo at 1.79 to 1.81 Å and 1 Zr at 2.05 to 2.11 Å (Mo–O–Zr 142 to 176°)"}, "shortest_distances_of_other_pairs_Å": {"Mg–Mo": 3.59, "Zr–Mo": 3.68}, "lowest_mixture_of_other_formulas": [{"formula": "ZrMo2O8", "space_group": "C2/c", "share_of_atoms": 0.647, "formation_energy_eV_per_atom": -2.535, "structure_is_from": "the Materials Project"}, {"formula": "MgMoO4", "space_group": "C2/m", "share_of_atoms": 0.353, "formation_energy_eV_per_atom": -2.492, "structure_is_from": "the Materials Project"}], "energy_above_that_mixture_meV_per_atom": -6}, "measured": ["Measured at 298 K: a = 9.574 Å, b = 9.490 Å and c = 13.174 Å (Romao et al., Chemistry of Materials, 2015; COD 4002451). The relaxed volume is 1.7% larger. In the measured cell, the relaxed fractional coordinates put every atom within 0.09 Å of its measured place.", "Measured: volume 17.60 Å³/atom (298 K, diffraction)."], "notes_on_the_results": {"notes": ["Through its 6 O, Mg shares corners with 6 Mo. Through its 6 O, Zr shares corners with 6 Mo. Through its 4 O, each Mo shares corners with 2 Mg and 2 Zr.", "The relaxed crystal is itself among the listed phases, and the Materials Project or the COD lists a sample in its space group.", "No moments survive from a start with parallel spins.", "The band gap is indirect, from Γ to the zone-boundary point k = (0.5, 0, 0). The least direct gap lies at a point near k = (0.33, 0.11, 0). Here k is in the reciprocal axes of the conventional cell."]}, "run_times": {"relaxation_and_ground_state": ["The learned potential PET-MAD, first guess at the structure, which DFT may not use (68 atoms): 20 s on 4 vCPUs (AMD EPYC).", "r²SCAN single point, 2 runs (68 atoms): 19 s (8 k-points, spin-polarised) and 26 s (36 k-points) on 16 vCPUs (AMD EPYC).", "r²SCAN relaxation (68 atoms, 8 k-points, 5 steps): 29 s on 16 vCPUs (AMD EPYC).", "r²SCAN single point with band energies, 4 runs (68 atoms, 8 k-points): from 30 s (bands at 10 k-points) to 1.8 min (bands at 47 k-points) on 16 vCPUs (AMD EPYC), summing to 4.0 min.", "Together these used 85 vCPU-minutes."]}}